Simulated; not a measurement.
{"formula": "La5Si3N", "space_group": "I4/mcm", "property": "a calculation that gave no result", "of": {"calculation": "a calculation of field gradients", "settings": {"element": "N", "spin_orbit": false}}, "method": {"name": "a calculation of field gradients, for the crystal as relaxed in r²SCAN", "program": "dft"}, "notes": ["The remaining notes are on the crystal's structure and ground state.", "r²SCAN can give a metal moments that are too large, or that the real one lacks, and can choose the wrong order."], "structure": {"cell": {"a": 8.077, "c": 14.627}, "sites": [["La", "4c", 0, 0, 0], ["La", "16l", 0.163, 0.663, 0.1506], ["Si", "4a", 0, 0, 0.25], ["Si", "8h", 0.389, 0.889, 0], ["N", "4b", 0, 0.5, 0.25]], "relaxed_in": "r²SCAN", "starting_structure": "a calculated one from the Alexandria database"}, "ground_state": {"method": "r²SCAN", "program": "dft", "energy_above_hull_meV_per_atom": 20, "magnetic_order": "ferromagnetic"}, "notes_on_the_results": {"notes": ["The electrons settled in another state when they were calculated again."]}, "run_times": {"this_calculation": ["r²SCAN single point with electric field gradients, 3 runs (18 atoms, spin-polarised): from 50 s (200 k-points) to 4.9 min (432 k-points) on 16 vCPUs, summing to 7.7 min."]}}